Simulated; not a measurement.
{"formula": "PdPS", "space_group": "Pbcn", "property": "spin–orbit splittings at the band edges", "method": {"name": "r²SCAN with spin–orbit coupling", "program": "dft", "known_error": "In our tests on 11 semiconductors with no atom heavier than tellurium, r²SCAN's split-off energies were typically 5% under the measured ones (in Carrier and Wei, arXiv:cond-mat/0403409), while its gaps are usually too narrow, and its spin splittings have had only one test against measurement (Sakano et al., arXiv:1205.3005)."}, "notes": ["The bands, and so the gap, were made self-consistent with spin–orbit coupling, with no atom moved.", "The crystal has an inversion, which with time reversal keeps every level twofold, so no band's spins are split.", "Coordinates of k are in the reciprocal axes of the conventional cell."], "caution": "The crystal's structure or ground state is in some doubt; see the notes after the results.", "values": {"r²SCAN_gap_without_the_coupling_eV": 1.04, "r²SCAN_gap_with_the_coupling_eV": 1.03, "valence_top_at": "near k = (0.02, 0.21, 0.19)", "conduction_bottom_at": "near k = (0.49, 0.5, 0.44)", "valence_spin_splitting_meV": 0, "valence_spin_splitting_coefficient_α_eV_Å": 0, "conduction_spin_splitting_meV": 0, "conduction_spin_splitting_coefficient_α_eV_Å": 0}, "measured": ["Measured: band gap 1.45 eV.", "Measured: band gap 1.4 eV (single crystal, 300 to 450 K, thermal gap, twice the activation energy, resistivity vs temperature)."], "structure": {"cell": {"a": 13.397, "b": 5.686, "c": 5.705}, "sites": [["Pd", "8d", 0.1128, 0.2468, 0.1588], ["P", "8d", 0.0815, 0.1305, 0.7811], ["S", "8d", 0.1525, 0.364, 0.5455]], "relaxed_in": "r²SCAN+rVV10", "starting_structure": "a calculated one from the Materials Project"}, "ground_state": {"method": "r²SCAN+rVV10", "program": "dft", "energy_above_hull_meV_per_atom": 0, "magnetic_order": "none"}, "notes_on_the_results": {"notes": ["Without the coupling, neither edge is a threefold level that lies clear of the other bands, so no split-off energy is given.", "The remaining notes are on the crystal's structure and ground state.", "Learned potentials relaxed some other structures of this formula and put them higher, and DFT didn't calculate them, so one may still be lower.", "At its size, the gap in r²SCAN+rVV10 is typically 20 to 40% too narrow, by our tests, and can be under half the real one."]}, "run_times": {"this_property": ["r²SCAN single point (24 atoms, 24 k-points): 19 s on 4 vCPUs (Intel Xeon 6975P-C).", "r²SCAN single point (24 atoms, 100 k-points): 8 s on 16 vCPUs (AMD EPYC).", "r²SCAN single point with band energies (24 atoms, 24 k-points, bands at 73 k-points): 24 s on 16 vCPUs (Intel Xeon).", "r²SCAN single point with band energies, 3 runs (24 atoms, 24 k-points): from 17 s (bands at 31 k-points) to 67 s (bands at 41 k-points) on 4 vCPUs, summing to 1.9 min.", "r²SCAN+SOC single point with band energies (24 atoms, 24 k-points, with a search for the band edges over many further k-points): 31 s on 16 vCPUs (AMD EPYC).", "Together these used 26 vCPU-minutes."]}}